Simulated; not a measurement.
{"formula": "AgBi3O2(PO4)2", "space_group": "P1", "property": "point defect", "of": {"defect": "Ni on Bi's site", "site": ["Bi", "1a", 0.7499, 0.4104, 0.327]}, "method": {"name": "r²SCAN supercell at one k-point, searched from several starting structures in PBEsol, corrected for its size, and set against HSE06's band edges", "program": "VASP 6.6.1, with our DFT code for the band edges and the permittivity, and pydefect 0.10.1 for the correction", "known_error": "Twenty-nine levels of Ti to Cu, nearly all in tetrahedral semiconductors, were 0.2 eV from measured ones on average, but both in gaps of over 3.5 eV were 0.8 too high; formation energies were 0.5 eV off for Schottky and Frenkel pairs, nearly all in halides, and a like calculation of neutral oxygen vacancies was 0.8 eV off."}, "notes": ["The band edges are HSE06's, by our DFT code, 3.7 eV apart. Aligned by the mean electrostatic potential, HSE06's valence-band top lies 0.85 eV below r²SCAN's, and its conduction-band bottom 0.29 eV above r²SCAN's, whose gap is 2.58 eV with the supercell's settings. These values leave out spin–orbit coupling, which narrows the ground state's gap by 0.46 eV. Unless it is said below, a deep level stays put while those edges move, so its depth changes by that edge's shift.", "Only the nearest neighbours are listed, so longer bonds may be left out.", "The remaining notes are on the crystal's structure and ground state.", "r²SCAN puts Cu's and Ag's filled d levels too high, so such a compound's gap is typically 0.8 to 1.5 eV too narrow, and can close.", "With spin–orbit coupling a gap in r²SCAN is usually too narrow, so it needn't be nearer the real one than the gap without."], "caution": "Some of these results are doubtful; see the notes after them.", "structure": {"cell": {"a": 5.673, "b": 6.636, "c": 6.885, "alpha": 105.64, "beta": 109.56, "gamma": 99.34}, "sites": [["Ag", "1a", 0, 0, 0], ["Bi", "1a", 0.18, 0.5857, 0.072], ["Bi", "1a", 0.4304, 0.1922, 0.7336], ["Bi", "1a", 0.7499, 0.4104, 0.327], ["P", "1a", 0.3911, 0.6506, 0.6555], ["P", "1a", 0.8098, 0.9665, 0.4295], ["O", "1a", 0.2112, 0.6411, 0.4251], ["O", "1a", 0.2132, 0.5123, 0.7303], ["O", "1a", 0.3527, 0.3189, 0.064], ["O", "1a", 0.5036, 0.8876, 0.8157], ["O", "1a", 0.5965, 0.0818, 0.4408], ["O", "1a", 0.6054, 0.5406, 0.6436], ["O", "1a", 0.6696, 0.7254, 0.2754], ["O", "1a", 0.8249, 0.3502, 0.0138], ["O", "1a", 0.9751, 0.0839, 0.3334], ["O", "1a", 0.9912, 0.9746, 0.6555]], "relaxed_in": "r²SCAN", "starting_structure": "a guess, made by putting other elements into another crystal's structure, and relaxing or resizing it with learned potentials"}, "values": {"stable_charges": null, "transition_levels": null, "formation_energy_with_fermi_level_at_valence_band_top_eV": null, "formation_energy_with_fermi_level_in_mid_gap_eV": null}, "ground_state": {"method": "r²SCAN", "program": "our DFT code", "energy_above_hull_meV_per_atom": 5, "magnetic_order": "none"}, "notes_on_the_results": {"notes": ["Charges from +3 to −3 were calculated, in a supercell of 80 atoms whose images lie 10.8 Å apart. There, at one mean-value k-point, away from Γ, VASP relaxed 42 defect structures with PBEsol, and then, with r²SCAN, the best at each charge that the defect held. A relaxation stops, often at its first step in the second functional, once it is predicted to gain under 4 meV more in the first or 8 meV in the second, and that gain is counted. One that runs out of steps may have up to 50 meV left. The size correction (after Kumagai and Oba) uses a static permittivity of 17 to 32 by axis. Of three sites it is on the one that is lowest at a charge of −1, by 0.16 and 0.20 eV in PBEsol. Its other charges were started only there, and on another site its levels may differ.", "The defect's levels aren't settled, since at a charge of −3 a run didn't finish or didn't settle.", "The study goes on without counting those runs of the defect, so none of the numbers below is settled. As the Fermi level rises through the gap, the defect's charge goes from +2 to +1, then 0, then −1, then −3. (+2/+1) lies 0.29 eV above the valence-band top and 3.43 eV below the conduction-band bottom. (+1/0) lies 0.56 eV above the valence-band top and 3.16 eV below the conduction-band bottom. (0/−1) lies 0.65 eV above the valence-band top and 3.07 eV below the conduction-band bottom. (−1/−3) lies 3.05 eV above the valence-band top and 0.67 eV below the conduction-band bottom. It takes more than one electron at once (negative U), and there the charge −2 lies 0.22 eV higher. At a charge of +2 the hole has a wide orbital made of the band's own states, so that hole's energy is counted from the valence-band top, and moves with it from r²SCAN to HSE06.", "At a charge of −1, with two unpaired electrons and 87% of the atoms' spin on one Ni, it has 4 O at 1.96 to 2.07 Å, where Bi had 7 O at 2.23 to 2.69 Å (of which 3 O are now 3.15 to 3.19 Å away), and lies 0.6 Å off the site. At a charge of 0, with one unpaired electron and 72% of the atoms' spin on one Ni, it has 4 O at 1.80 to 1.94 Å, where Bi had 7 O at 2.23 to 2.69 Å (of which 3 O are now 3.45 to 3.51 Å away), and lies 0.9 Å off the site. At a charge of +1, it has 5 O at 1.87 to 1.99 Å, where Bi had 7 O at 2.23 to 2.69 Å (of which 2 O are now 3.07 to 3.60 Å away), and lies 0.4 Å off the site, and one O atom has moved 0.9 Å towards the defect's site. At a charge of −3, with two unpaired electrons and 86% of the atoms' spin on one Ni, it has 5 O at 1.99 to 2.12 Å, where Bi had 7 O at 2.23 to 2.69 Å (of which 2 O are now 3.06 to 3.71 Å away), and lies 0.5 Å off the site, and 2 O atoms have moved 1.0 Å off their sites. At a charge of +2, with one unpaired electron and 49% of the atoms' spin on one Ni and one Ag, it has 5 O at 1.90 to 1.99 Å, where Bi had 7 O at 2.23 to 2.69 Å (of which 2 O are now 3.04 to 3.60 Å away), and lies 0.5 Å off the site, and one O atom has moved 1.0 Å towards the defect's site.", "Formation energy, not settled: 1.26 eV with the Fermi level in mid-gap (1.62 eV at the valence-band top and −1.95 eV at the conduction-band bottom), with chemical potentials, counted from the elements at 0 K, of −2.17 eV for Ni and −2.50 eV for Bi, in equilibrium with elemental Ag, solid AgBi₆O₄(PO₄)₄ (structure by analogy), solid AgNiO₂ from the Materials Project, solid Bi₃O₃(PO₄) (structure by analogy) and solid BiPO₄ from the Materials Project. By these energies the crystal can't form from O₂ at 1000 K and 1 bar (−1.10 eV for O), so, of the growths that its competing phases allow, the one that needs the least of that gas is taken, whether or not it is the best. Where the energy is below zero, the defect would form until it had moved the Fermi level. These energies put the crystal 5 meV per atom above its competing phases of other formulas, which is within the functional's error, so it is taken as level with them, which narrows the chemical potentials' range or fixes them.", "At a charge of −3 the defect can capture a hole from the valence-band top, which frees 2.83 eV. Its luminescence isn't settled, since its levels aren't, so these numbers are only for information. The atoms then move, by 12.8 amu^½ Å in mass-weighted distance, and give 0.57 eV to phonons, so the emission peaks at 2.26 eV. Of that relaxation, 0.36 eV is the correction for the cell's size, mostly for the ions' polarisation beyond it. The motion and its forces are only those within the cell. By the forces that set off that motion, the phonons' mean energy is 67 meV, and so the Huang–Rhys factor is 8.5. That makes the band 0.46 eV wide at half its height in the cold, and 0.50 eV at 300 K. The two states' parabolas cross 2.3 eV up, which is the classical barrier to capture without light. Any error in HSE06's gap passes into these energies. This capture is at the level (−2/−3), 2.83 eV above the valence-band top and 0.89 eV below the conduction-band bottom. That isn't among the levels above, since the state at a charge of −2 misses being stable by 0.22 eV where it comes nearest. In that state, with three unpaired electrons and 61% of the atoms' spin on one Ni, it has 4 O at 1.97 to 2.03 Å, where Bi had 7 O at 2.23 to 2.69 Å (of which 3 O are now 2.95 to 3.21 Å away), and lies 0.6 Å off the site.", "At a charge of +1, 0 and −3 at least one starting structure didn't settle, or rearranged the whole cell, and is left out. Where Ni has a partly filled d or f shell, its levels are less sure, since r²SCAN misplaces such a shell. The spin isn't settled, since with two unpaired electrons the charge of +1 lies only about 0.04 eV higher than with none. At a charge of +2 a state with three unpaired electrons lay lowest in PBEsol, but had some of its charge in a band. So the one that was kept, with one unpaired electron, may be an excited state, and that charge more stable than it seems. That near the valence-band top, and at so high a charge, (+2/+1) may not lie in the gap at all, given the error of the correction for the cell's size. (+1/0) lies inside r²SCAN's own valence band, and is in the gap only if it really stays put while that edge moves to HSE06's."]}, "run_times": {"this_property": ["Our DFT code, r²SCAN single point (16 atoms, 48 k-points): 19 s on 4 vCPUs (AMD EPYC).", "Our DFT code, HSE06 single point with band energies (16 atoms, 48 k-points, bands at 3 k-points): 3.0 min on 16 vCPUs (AMD EPYC).", "Our DFT code, r²SCAN single point with band energies (16 atoms, 100 k-points, bands at 4 k-points): 12 s on 16 vCPUs (AMD EPYC).", "Our DFT code, r²SCAN DFPT Γ-point phonons, permittivity and Born charges with their ground state (16 atoms, 80 k-points, further k-points of its own for the field's response): 92 s on 16 vCPUs (AMD EPYC).", "pydefect, finite-size charge corrections, 45 runs: 2 to 5 s each on 4 vCPUs, summing to 1.8 min.", "Its runs, timed or not, include those on the perfect crystal, and any on an element, but not those behind its hull of competing phases."]}}